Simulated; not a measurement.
{"formula": "Y2AgGa8", "space_group": "P4/mmm", "property": "electric field gradients and quadrupole couplings", "method": {"name": "r²SCAN", "program": "dft", "known_error": "In our tests on 74 crystals, 83 quadrupole couplings of various elements lay typically 10% from the measured ones, and within 25% four times in five, though small ones can be far off."}, "notes": ["The gradients are for atoms at rest. Vzz is the tensor's principal value of largest size. A coupling is the size of eQVzz/h, for the isotope's tabulated quadrupole moment Q (Stone, IAEA, INDC(NDS)-0833, 2021). A site's number counts its element's sites in the structure's order."], "caution": "Some of these results are doubtful; see the notes after them.", "structure": {"cell": {"a": 4.368, "c": 11.094}, "sites": [["Y", "2g", 0, 0, 0.3146], ["Ag", "1a", 0, 0, 0], ["Ga", "2e", 0, 0.5, 0.5], ["Ga", "2h", 0.5, 0.5, 0.3059], ["Ga", "4i", 0, 0.5, 0.1314]], "relaxed_in": "r²SCAN", "starting_structure": "a calculated one from the Alexandria database"}, "values": {"sites": {"Y": {"Vzz_1e21_V_per_m2": -0.66, "asymmetry": 0.0}, "Ag": {"Vzz_1e21_V_per_m2": 0.84, "asymmetry": 0.0}, "Ga1": {"Vzz_1e21_V_per_m2": 8.59, "asymmetry": 0.16, "Vzz_axis": "at right angles to c", "isotope": "69Ga", "quadrupole_coupling_size_MHz": 35.5, "highest_NQR_line_MHz": 17.8}, "Ga2": {"Vzz_1e21_V_per_m2": 5.56, "asymmetry": 0.0, "Vzz_axis": "along c", "isotope": "69Ga", "quadrupole_coupling_size_MHz": 23.0, "highest_NQR_line_MHz": 11.5}, "Ga3": {"Vzz_1e21_V_per_m2": 7.22, "asymmetry": 0.22, "Vzz_axis": "at right angles to c", "isotope": "69Ga", "quadrupole_coupling_size_MHz": 29.8, "highest_NQR_line_MHz": 15.0}}}, "ground_state": {"method": "r²SCAN", "program": "dft", "energy_above_hull_meV_per_atom": 86, "magnetic_order": "none"}, "notes_on_the_results": {"notes": ["By Löwdin's projections, Ga1's p orbital along the axis of Vzz holds 0.52 electrons, and the two across it 0.72 each on average; Ga2's p orbital along the axis of Vzz holds 0.59 electrons, and the two across it 0.72 each on average; Ga3's p orbital along the axis of Vzz holds 0.55 electrons, and the two across it 0.76 each on average. These counts move charge from anions to cations, so they compare only between sites with like neighbours, and to about 0.03 electron. In our tests such counts followed large changes of a gradient, but not always those of about 10%.", "At Y and Ag, a coarser mesh of k-points may change the gradient by up to a quarter, or by 0.04 × 10²¹ V/m² where it is small."]}, "run_times": {"this_property": ["r²SCAN single point with electric field gradients (11 atoms, 864 k-points): 11 s on 16 vCPUs (AMD EPYC).", "r²SCAN single point with electric field gradients (11 atoms, 384 k-points): 16 s on 4 vCPUs (AMD EPYC).", "r²SCAN single point (11 atoms, 384 k-points): 24 s on 4 vCPUs (AMD EPYC).", "Together these used 5.6 vCPU-minutes."]}}